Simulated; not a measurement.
{"formula": "PbYIO6", "space_group": "P-31c", "property": "relaxed structure and formation energy", "method": {"name": "r²SCAN", "program": "dft", "known_error": "On oxides and halides in our tests, it missed measured formation enthalpies by 0.07 eV per atom and volumes by 1% on average. Its competing phases and elements may have used any of our builds. Put on one zero, their energies agreed within 0.13 meV per atom in nine of ten, but about one magnetic run in fifty ended in another state."}, "notes": ["A learned potential took the relaxation's first steps, and DFT finished it. No distortion of lower symmetry was looked for, except any that an order of spins or orbitals brings, so the crystal may be unstable against one.", "The values with spin–orbit coupling rest on a further run, with no atom moved. All the others leave it out. In our tests on four compounds of Pb, formation energies lay 0.12 eV per atom below measured enthalpies on average without the coupling, and 0.03 below with it.", "The hull is built from a list of measured and predicted phases of these elements, in the same method. Most of those were relaxed by a learned potential and then loosely by DFT, which in a few left the potential's cell as it was.", "In our tests the cohesive energies of 22 transition metals missed by 0.4 eV per atom on average, and a compound carries its elements' errors in proportion.", "Without spin–orbit coupling, which lowers free atoms of Tl, Pb, Bi and Po, the cohesive energy is too high.", "Our list of phases has no other structure of this formula, so none was compared.", "The gap in r²SCAN is typically 20 to 30% too narrow, by our tests."], "structure": {"cell": {"a": 5.644, "c": 10.079}, "sites": [["Pb", "2b", 0, 0, 0], ["Y", "2c", "1/3", "2/3", 0.25], ["I", "2d", "2/3", "1/3", 0.25], ["O", "12i", 0.0498, 0.399, 0.644]], "relaxed_in": "r²SCAN", "before_relaxation": {"source": "a calculated one from the Alexandria database", "space_group": "P-31c", "cell": {"a": 5.696, "c": 10.248}, "sites": [["Pb", "2b", 0, 0, 0], ["Y", "2c", "1/3", "2/3", 0.25], ["I", "2d", "2/3", "1/3", 0.25], ["O", "12i", 0.0485, 0.3981, 0.6442]]}}, "values": {"formation_energy_eV_per_atom": -1.558, "energy_above_hull_meV_per_atom": 37, "cohesive_energy_eV_per_atom": 4.36, "band_gap_eV": 2.4, "gap_is_direct": true, "least_direct_gap_eV": 2.4, "density_g_per_cm3": 6.2, "volume_Å3_per_atom": 15.45, "magnetic_order": "none", "formation_energy_with_spin_orbit_eV_per_atom": -1.507, "band_gap_with_spin_orbit_eV": 2.31, "least_direct_gap_with_spin_orbit_eV": 2.31, "dimensions_of_bonding": 3, "is_polar": false, "nearest_neighbours_Å": {"I–O": 1.89, "Y–O": 2.27, "Pb–O": 2.57}, "neighbours": {"Pb": "6 O at 2.57 Å [PbO₆ octahedron]", "Y": "6 O at 2.27 Å", "I": "6 O at 1.89 Å [IO₆ octahedron, angles 86 to 92°]", "O": "1 I at 1.89 Å, 1 Y at 2.27 Å and 1 Pb at 2.57 Å"}, "lowest_mixture_of_other_formulas": [{"formula": "Y3IO8", "space_group": "P2_1/c", "share_of_atoms": 0.444, "formation_energy_eV_per_atom": -2.652, "structure_is_by_analogy": true}, {"formula": "Pb(IO3)2", "space_group": "Pbcn", "share_of_atoms": 0.333, "formation_energy_eV_per_atom": -0.604, "structure_is_from": "the Materials Project"}, {"formula": "PbO2", "space_group": "P4_2/mnm", "share_of_atoms": 0.222, "formation_energy_eV_per_atom": -0.964, "structure_is_from": "the Materials Project"}], "energy_above_that_mixture_meV_per_atom": 37}, "notes_on_the_results": {"notes": ["Through its 6 O, Pb shares corners with 6 Y and 6 I. Through its 6 O, Y shares edges with 3 I, and corners with 6 Pb. Through its 6 O, I shares edges with 3 Y, and corners with 6 Pb.", "The formation energy is relative to fcc Pb, hcp Y (ferromagnetic in r²SCAN, unlike the real metal; the moments lower that metal by about 40 meV per Y atom), solid I₂ and O₂ molecules.", "The relaxed crystal is itself among the listed phases, one from Alexandria.", "No moments survive from a start with parallel spins.", "The band gap is direct, at Γ."]}, "run_times": {"relaxation_and_ground_state": ["The learned potential PET-MAD, first guess at the structure, which DFT may not use (18 atoms): 11 s on 4 vCPUs (Intel Xeon).", "r²SCAN single point, 2 runs (18 atoms): 10 s (32 k-points) and 20 s (48 k-points, spin-polarised) on 4 vCPUs (Intel Xeon).", "r²SCAN relaxation (18 atoms, 48 k-points, 7 steps): 25 s on 4 vCPUs (Intel Xeon).", "r²SCAN relaxation (18 atoms, 196 k-points, 2 steps): 6 s on 16 vCPUs (AMD EPYC).", "r²SCAN single point with band energies, 2 runs (18 atoms, 48 k-points): 11 s (bands at 3 k-points) and 21 s (bands at 35 k-points) on 4 vCPUs (Intel Xeon).", "r²SCAN+SOC single point with band energies (18 atoms, 32 k-points, bands at 8 k-points): 6 s on 16 vCPUs (AMD EPYC).", "Together these used 9.7 vCPU-minutes."]}}